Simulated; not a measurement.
{"formula": "ZrTaC", "space_group": "Pmmn", "property": "electric field gradients and quadrupole couplings", "method": {"name": "r²SCAN", "program": "dft", "known_error": "In our tests on 74 crystals, 83 quadrupole couplings of various elements lay typically 10% from the measured ones, and within 25% four times in five, though small ones can be far off."}, "notes": ["The gradients are for atoms at rest. Vzz is the tensor's principal value of largest size. A coupling is the size of eQVzz/h, for the isotope's tabulated quadrupole moment Q (Stone, IAEA, INDC(NDS)-0833, 2021).", "Spin–orbit coupling is left out, which can move the gradients at and beside Ta. In our tests it moved some heavy elements' by next to nothing, and Bi's in Bi₂Se₃ by over half."], "caution": "Some of these results are doubtful; see the notes after them.", "structure": {"origin_choice": 2, "cell": {"a": 3.267, "b": 4.339, "c": 6.608}, "sites": [["Zr", "2a", 0.25, 0.25, 0.1359], ["Ta", "2a", 0.25, 0.25, 0.6019], ["C", "2b", 0.25, 0.75, 0.621]], "relaxed_in": "r²SCAN", "starting_structure": "a calculated one from the Alexandria database"}, "values": {"sites": {"Zr": {"Vzz_1e21_V_per_m2": 8.5, "asymmetry": 0.21, "isotope": "91Zr", "quadrupole_coupling_size_MHz": 36.2, "highest_NQR_line_MHz": 10.8}, "Ta": {"Vzz_1e21_V_per_m2": -28.4, "asymmetry": 0.02, "Vzz_axis": "along b (towards a neighbouring C)", "isotope": "181Ta", "quadrupole_coupling_size_MHz": 2173, "highest_NQR_line_MHz": 466}, "C": {"Vzz_1e21_V_per_m2": -0.43, "asymmetry": 0.71}}}, "ground_state": {"method": "r²SCAN", "program": "dft", "energy_above_hull_meV_per_atom": 113, "magnetic_order": "none"}, "notes_on_the_results": {"notes": ["By Löwdin's projections, Ta's d orbitals hold 3.85 electrons, and dxy + dx²−y² − (dxz + dyz)/2 − dz² is 0.00, with z along the axis of Vzz. These counts move charge from anions to cations, so they compare only between sites with like neighbours, and to about 0.03 electron. A positive imbalance makes Vzz more positive, but uneven p orbitals, which aren't counted, often outweigh it.", "At Zr and C, a coarser mesh of k-points may change the gradient by up to a quarter, or by 0.04 × 10²¹ V/m² where it is small."]}, "run_times": {"this_property": ["r²SCAN single point with electric field gradients (6 atoms, 4,212 k-points): 12 s on 16 vCPUs (AMD EPYC).", "r²SCAN single point with electric field gradients (6 atoms, 1,960 k-points): 29 s on 4 vCPUs (Intel Xeon).", "r²SCAN single point (6 atoms, 972 k-points): 22 s on 4 vCPUs (Intel Xeon).", "Together these used 6.6 vCPU-minutes."]}}